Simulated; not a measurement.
{"series": "Crystals in I4/mmm with 1+2 Al and 1 X in the primitive cell: Hall coefficients", "what_changes": "the element X, and at times its site or the structure's type", "about": "These values are gathered from the members' own records, and the series may have further members that aren't given here. A pair of members is compared in the methods that have both. The methods disagree on it if two put it in opposite orders, each by more than any stated margin, and it's otherwise too close to tell if one is within that margin. Signs are counted likewise. A percentage is null where the mean size is within the margin. Agreement between methods doesn't show that they're right.", "quantities": [{"quantity": "the mean weak-field Hall coefficient at 295 K, for equal mean free paths, in 1e-10 m³/C", "methods_and_checks": ["Plane-wave PAW DFT, on perfect crystals at zero pressure, some of which may really be disordered, or stable only at another pressure or temperature. The main method is r²SCAN. Every method takes the main one's 0 K lattice. The transport is semiclassical, and the scattering isn't calculated: all states are assumed to have equal paths. The mean is a third of the Hall tensor's trace, and is negative for electrons. Our Hall coefficients missed their lab check, which was fixed beforehand for equal paths. In 15 nonmagnetic compounds at room temperature, two of them silicides and none an aluminide, the main method's differed from the measured ones by a median 59%, with one sign wrong, and 5 of 14 elements' signs were wrong too. For equal times the compounds' differed by 57%, with no sign wrong. With the phonons' own scattering they differed by 39%, with no sign wrong, in the 14 that gave a value. Most of the measurements are of films or were read off figures, and three doubtful ones were left out. Other studies of three of our worst misses, which we looked for only afterwards, differ from those used by up to tenfold and lie nearer to ours, so these figures may overstate our errors up to twofold."], "members": [{"member": "Al3Ti (I4/mmm)", "note": "In HSE06 the program warned of a possible lower state, with a gap or unpaired spins, though true metals can get that warning too. None was searched for. For a field along at least one axis, the Hall coefficient's sign depends on the scattering.", "r²SCAN": 2.23, "PBEsol": 2.22, "LAK": 2.23, "HSE06": 2.26}, {"member": "Al3V (I4/mmm)", "note": "In HSE06 its Fermi surface is small, so a slight shift of its bands or slight doping could change these values greatly. The mean Hall coefficient's sign depends on the scattering: r²SCAN's for equal paths is the opposite of that for equal times and the phonons' own scattering in r²SCAN, PBEsol and RPBE, and so may be wrong. In r²SCAN its bands' parts of the mean Hall coefficient for equal paths nearly cancel, so unequal scattering could change even its sign.", "r²SCAN": 17.7, "PBEsol": 13.4, "LAK": 12.4, "HSE06": 5.83}, {"member": "Al3Nb (I4/mmm)", "note": "The mean Hall coefficient's sign depends on the scattering: r²SCAN's for equal paths is the opposite of that for equal times and the phonons' own scattering in r²SCAN, and so may be wrong.", "r²SCAN": 22.9, "PBEsol": 16.4, "LAK": 29.6, "HSE06": 17.8, "r²SCAN with spin–orbit coupling": 24.1}, {"member": "Al3Hf (I4/mmm)", "note": "For a field along at least one axis, the Hall coefficient's sign depends on the scattering.", "r²SCAN": 2.39, "PBEsol": 2.4, "LAK": 2.37, "HSE06": 2.38, "r²SCAN with spin–orbit coupling": 2.39}, {"member": "Al3Ta (I4/mmm)", "note": "The mean Hall coefficient's sign depends on the scattering: r²SCAN's for equal paths is the opposite of that for equal times and the phonons' own scattering in r²SCAN and RPBE, and so may be wrong. In r²SCAN its bands' parts of the mean Hall coefficient for equal paths nearly cancel, so unequal scattering could change even its sign.", "r²SCAN": 8.46, "PBEsol": 4.69, "LAK": 7.62, "HSE06": 13.4, "r²SCAN with spin–orbit coupling": 2.71}], "agreement": {"margin": 0.05, "all methods": {"on_each_member's_sign": {"agree": 5, "disagree": 0}, "on_each_pair's_order": {"agree": 9, "disagree": 1}}, "PBEsol against r²SCAN": {"on_each_member's_sign": {"agree": 5, "disagree": 0}, "on_each_pair's_order": {"agree": 10, "disagree": 0}, "mean_difference": -2.91, "mean_absolute_difference_as_percent_of_the_mean_size": 27.2, "mean_absolute_difference_in_changes_between_members_as_percent_of_their_mean_size": 30.6}, "LAK against r²SCAN": {"on_each_member's_sign": {"agree": 5, "disagree": 0}, "on_each_pair's_order": {"agree": 10, "disagree": 0}, "mean_difference": 0.108, "mean_absolute_difference_as_percent_of_the_mean_size": 24.0, "mean_absolute_difference_in_changes_between_members_as_percent_of_their_mean_size": 43.8}, "HSE06 against r²SCAN": {"on_each_member's_sign": {"agree": 5, "disagree": 0}, "on_each_pair's_order": {"agree": 9, "disagree": 1}, "mean_difference": -2.4, "mean_absolute_difference_as_percent_of_the_mean_size": 40.9, "mean_absolute_difference_in_changes_between_members_as_percent_of_their_mean_size": 68.4}, "r²SCAN with spin–orbit coupling against r²SCAN": {"on_each_member's_sign": {"agree": 3, "disagree": 0}, "on_each_pair's_order": {"agree": 3, "disagree": 0}, "mean_difference": -1.52, "mean_absolute_difference_as_percent_of_the_mean_size": 20.6, "mean_absolute_difference_in_changes_between_members_as_percent_of_their_mean_size": 33.9}}}, {"quantity": "the mean weak-field Hall coefficient at 295 K, for equal relaxation times, in 1e-10 m³/C", "methods_and_checks": ["Plane-wave PAW DFT, on perfect crystals at zero pressure, some of which may really be disordered, or stable only at another pressure or temperature. The main method is r²SCAN. Every method takes the main one's 0 K lattice. The transport is semiclassical, and the scattering isn't calculated: all states are assumed to have equal times. The mean is a third of the Hall tensor's trace, and is negative for electrons. Our Hall coefficients missed their lab check, which was fixed beforehand for equal paths. In 15 nonmagnetic compounds at room temperature, two of them silicides and none an aluminide, the main method's differed from the measured ones by a median 59%, with one sign wrong, and 5 of 14 elements' signs were wrong too. For equal times the compounds' differed by 57%, with no sign wrong. With the phonons' own scattering they differed by 39%, with no sign wrong, in the 14 that gave a value. Most of the measurements are of films or were read off figures, and three doubtful ones were left out. Other studies of three of our worst misses, which we looked for only afterwards, differ from those used by up to tenfold and lie nearer to ours, so these figures may overstate our errors up to twofold."], "members": [{"member": "Al3Ti (I4/mmm)", "note": "In HSE06 the program warned of a possible lower state, with a gap or unpaired spins, though true metals can get that warning too. None was searched for. For a field along at least one axis, the Hall coefficient's sign depends on the scattering.", "r²SCAN": 0.3, "PBEsol": 0.244, "LAK": 0.325, "HSE06": 0.276}, {"member": "Al3V (I4/mmm)", "note": "In HSE06 its Fermi surface is small, so a slight shift of its bands or slight doping could change these values greatly. The mean Hall coefficient's sign depends on the scattering: r²SCAN's for equal paths is the opposite of that for equal times and the phonons' own scattering in r²SCAN, PBEsol and RPBE, and so may be wrong. In r²SCAN its bands' parts of the mean Hall coefficient for equal paths nearly cancel, so unequal scattering could change even its sign.", "r²SCAN": -88.0, "PBEsol": -42.6, "LAK": -99.9, "HSE06": -237.0}, {"member": "Al3Nb (I4/mmm)", "note": "The mean Hall coefficient's sign depends on the scattering: r²SCAN's for equal paths is the opposite of that for equal times and the phonons' own scattering in r²SCAN, and so may be wrong.", "r²SCAN": -30.7, "PBEsol": -19.4, "LAK": -42.1, "HSE06": -40.2, "r²SCAN with spin–orbit coupling": -25.8}, {"member": "Al3Hf (I4/mmm)", "note": "For a field along at least one axis, the Hall coefficient's sign depends on the scattering.", "r²SCAN": 0.057, "PBEsol": 0.043, "LAK": 0.094, "HSE06": -0.011, "r²SCAN with spin–orbit coupling": 0.084}, {"member": "Al3Ta (I4/mmm)", "note": "The mean Hall coefficient's sign depends on the scattering: r²SCAN's for equal paths is the opposite of that for equal times and the phonons' own scattering in r²SCAN and RPBE, and so may be wrong. In r²SCAN its bands' parts of the mean Hall coefficient for equal paths nearly cancel, so unequal scattering could change even its sign.", "r²SCAN": -22.4, "PBEsol": -20.7, "LAK": -22.5, "HSE06": -21.3, "r²SCAN with spin–orbit coupling": -22.3}], "agreement": {"margin": 0.05, "all methods": {"on_each_member's_sign": {"agree": 4, "disagree": 0, "too_close_to_tell": 1}, "on_each_pair's_order": {"agree": 9, "disagree": 1}}, "PBEsol against r²SCAN": {"on_each_member's_sign": {"agree": 4, "disagree": 0, "too_close_to_tell": 1}, "on_each_pair's_order": {"agree": 9, "disagree": 1}, "mean_difference": 11.7, "mean_absolute_difference_as_percent_of_the_mean_size": 41.3, "mean_absolute_difference_in_changes_between_members_as_percent_of_their_mean_size": 49.3}, "LAK against r²SCAN": {"on_each_member's_sign": {"agree": 5, "disagree": 0}, "on_each_pair's_order": {"agree": 10, "disagree": 0}, "mean_difference": -4.67, "mean_absolute_difference_as_percent_of_the_mean_size": 16.6, "mean_absolute_difference_in_changes_between_members_as_percent_of_their_mean_size": 17.0}, "HSE06 against r²SCAN": {"on_each_member's_sign": {"agree": 4, "disagree": 0, "too_close_to_tell": 1}, "on_each_pair's_order": {"agree": 10, "disagree": 0}, "mean_difference": -31.5, "mean_absolute_difference_as_percent_of_the_mean_size": 112.9, "mean_absolute_difference_in_changes_between_members_as_percent_of_their_mean_size": 149.3}, "r²SCAN with spin–orbit coupling against r²SCAN": {"on_each_member's_sign": {"agree": 3, "disagree": 0}, "on_each_pair's_order": {"agree": 3, "disagree": 0}, "mean_difference": 1.68, "mean_absolute_difference_as_percent_of_the_mean_size": 9.5, "mean_absolute_difference_in_changes_between_members_as_percent_of_their_mean_size": 15.8}}}, {"quantity": "the mean weak-field Hall coefficient at 295 K, for the phonons' own scattering, in 1e-10 m³/C", "methods_and_checks": ["Plane-wave PAW DFT, on perfect crystals at zero pressure, some of which may really be disordered, or stable only at another pressure or temperature. The main method is r²SCAN. The linearised Boltzmann equation was solved at 295 K, at each functional's own 0 K lattice and without spin–orbit coupling, with harmonic phonons and their couplings from density-functional perturbation theory. It leaves out thermal expansion, anharmonicity, defects and all other scattering. The mean is a third of the Hall tensor's trace, and is negative for electrons. Our Hall coefficients missed their lab check, which was fixed beforehand for equal paths. In 15 nonmagnetic compounds at room temperature, two of them silicides and none an aluminide, the main method's differed from the measured ones by a median 59%, with one sign wrong, and 5 of 14 elements' signs were wrong too. For equal times the compounds' differed by 57%, with no sign wrong. With the phonons' own scattering they differed by 39%, with no sign wrong, in the 14 that gave a value. Most of the measurements are of films or were read off figures, and three doubtful ones were left out. Other studies of three of our worst misses, which we looked for only afterwards, differ from those used by up to tenfold and lie nearer to ours, so these figures may overstate our errors up to twofold."], "members": [{"member": "Al3Ti (I4/mmm)", "note": "In HSE06 the program warned of a possible lower state, with a gap or unpaired spins, though true metals can get that warning too. None was searched for.", "r²SCAN": 0.87, "PBEsol": 0.771, "RPBE": 0.926}, {"member": "Al3V (I4/mmm)", "note": "In HSE06 its Fermi surface is small, so a slight shift of its bands or slight doping could change these values greatly. In RPBE the resistivity hadn't converged with the scattering's mesh.", "r²SCAN": -78.5, "PBEsol": -12.9, "RPBE": -31.7}, {"member": "Al3Nb (I4/mmm)", "note": "With the phonons' scattering, the methods disagree on the mean Hall coefficient's sign.", "r²SCAN": -2.99, "PBEsol": 7.5, "RPBE": 6.2}, {"member": "Al3Hf (I4/mmm)", "r²SCAN": 0.572, "PBEsol": 0.519, "RPBE": 0.66}, {"member": "Al3Ta (I4/mmm)", "note": "With the phonons' scattering, the methods disagree on the mean Hall coefficient's sign.", "r²SCAN": -0.358, "PBEsol": 0.508, "RPBE": -0.408}], "agreement": {"margin": 0.05, "all methods": {"on_each_member's_sign": {"agree": 3, "disagree": 2}, "on_each_pair's_order": {"agree": 6, "disagree": 3, "too_close_to_tell": 1}}, "PBEsol against r²SCAN": {"on_each_member's_sign": {"agree": 3, "disagree": 2}, "on_each_pair's_order": {"agree": 6, "disagree": 3, "too_close_to_tell": 1}, "mean_difference": 15.4, "mean_absolute_difference_as_percent_of_the_mean_size": 92.6, "mean_absolute_difference_in_changes_between_members_as_percent_of_their_mean_size": 87.5}, "RPBE against r²SCAN": {"on_each_member's_sign": {"agree": 4, "disagree": 1}, "on_each_pair's_order": {"agree": 7, "disagree": 3}, "mean_difference": 11.2, "mean_absolute_difference_as_percent_of_the_mean_size": 67.5, "mean_absolute_difference_in_changes_between_members_as_percent_of_their_mean_size": 63.4}}}, {"quantity": "the transverse magnetoresistance at 295 K, in 10 T and for a path of 10 nm, in %", "methods_and_checks": ["Plane-wave PAW DFT, on perfect crystals at zero pressure, some of which may really be disordered, or stable only at another pressure or temperature. The main method is r²SCAN. Every method takes the main one's 0 K lattice. The transport is semiclassical, and the scattering isn't calculated: all states are assumed to have equal paths. It's a mean over three axes at right angles, and has no lab check."], "members": [{"member": "Al3Ti (I4/mmm)", "note": "In HSE06 the program warned of a possible lower state, with a gap or unpaired spins, though true metals can get that warning too. None was searched for.", "r²SCAN": 0.54, "PBEsol": 0.55, "LAK": 0.54, "HSE06": 0.51}, {"member": "Al3V (I4/mmm)", "note": "In HSE06 its Fermi surface is small, so a slight shift of its bands or slight doping could change these values greatly.", "r²SCAN": 2.9, "PBEsol": 2.5, "LAK": 3.1, "HSE06": 3.4}, {"member": "Al3Nb (I4/mmm)", "r²SCAN": 2.3, "PBEsol": 2.2, "LAK": 2.8, "HSE06": 1.7, "r²SCAN with spin–orbit coupling": 2.1}, {"member": "Al3Hf (I4/mmm)", "r²SCAN": 0.59, "PBEsol": 0.61, "LAK": 0.6, "HSE06": 0.56, "r²SCAN with spin–orbit coupling": 0.53}, {"member": "Al3Ta (I4/mmm)", "r²SCAN": 2.8, "PBEsol": 2.7, "LAK": 2.9, "HSE06": 2.0, "r²SCAN with spin–orbit coupling": 2.6}], "agreement": {"margin": 0.01, "all methods": {"on_each_member's_sign": {"agree": 5, "disagree": 0}, "on_each_pair's_order": {"agree": 9, "disagree": 1}}, "PBEsol against r²SCAN": {"on_each_member's_sign": {"agree": 5, "disagree": 0}, "on_each_pair's_order": {"agree": 9, "disagree": 1}, "mean_difference": -0.114, "mean_absolute_difference_as_percent_of_the_mean_size": 6.9, "mean_absolute_difference_in_changes_between_members_as_percent_of_their_mean_size": 13.7}, "LAK against r²SCAN": {"on_each_member's_sign": {"agree": 5, "disagree": 0}, "on_each_pair's_order": {"agree": 10, "disagree": 0}, "mean_difference": 0.162, "mean_absolute_difference_as_percent_of_the_mean_size": 8.9, "mean_absolute_difference_in_changes_between_members_as_percent_of_their_mean_size": 17.2}, "HSE06 against r²SCAN": {"on_each_member's_sign": {"agree": 5, "disagree": 0}, "on_each_pair's_order": {"agree": 10, "disagree": 0}, "mean_difference": -0.192, "mean_absolute_difference_as_percent_of_the_mean_size": 21.5, "mean_absolute_difference_in_changes_between_members_as_percent_of_their_mean_size": 45.7}, "r²SCAN with spin–orbit coupling against r²SCAN": {"on_each_member's_sign": {"agree": 3, "disagree": 0}, "on_each_pair's_order": {"agree": 3, "disagree": 0}, "mean_difference": -0.153, "mean_absolute_difference_as_percent_of_the_mean_size": 8.1, "mean_absolute_difference_in_changes_between_members_as_percent_of_their_mean_size": 6.3}}}]}